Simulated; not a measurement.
{"formula": "TlCl", "space_group": "Pm-3m", "property": "the electronic and static permittivities, Born charges and optical vibrations at Γ", "method": {"name": "the dielectric response, starting from the crystal as relaxed in RPBE", "program": "our DFT code", "run_in": "RPBE", "as_run": ["Our DFT code calculated the response to a field and the vibrations at Γ by perturbation theory in RPBE, for the relaxed crystal."], "by_quantity": ["birefringence: RPBE, of the electrons alone, at long wavelengths; in size", "refractive index: RPBE, of the electrons alone, at long wavelengths"], "in_general": "Perturbation theory gives the electronic permittivity and, except in most magnets, the Born charges. Where it can't take the ground state's functional, another stands in. Harmonic vibrations give the ions' part. Against measurements, r²SCAN's electronic permittivity was typically 5% off (HSE06's 2%), at worst 31% high or 66% low, and the top frequency 3%. Across 120 crystals, r²SCAN's static permittivity was typically 4% off below 20, and 21% above. Our DFT code gives the electrons' response and force constants. A repeat uses VASP. Our own scripts take slopes where runs give only forces or Berry phases, impose symmetry and sum rules, find the modes, and apply Gonze and Lee's formulas."}, "notes": ["Our DFT code calculated the response to a field and the vibrations at Γ by perturbation theory in RPBE, for the relaxed crystal."], "caution": "Some of these results are doubtful; see the notes after them.", "values": {"electronic_permittivity": 4.39, "static_permittivity": null, "refractive_index": 2.096, "birefringence": 0, "lowest_optical_vibration_at_Γ_in_cm⁻¹": -43, "highest_vibration_at_Γ_without_the_longitudinal_shift_in_cm⁻¹": -43, "highest_vibration_at_Γ_with_the_longitudinal_shift_in_cm⁻¹": 134}, "structure": {"cell": {"a": 4.045}, "sites": [["Tl", "1a", 0, 0, 0], ["Cl", "1b", 0.5, 0.5, 0.5]], "relaxed_in": "RPBE", "starting_structure": "a measured one from the Crystallography Open Database"}, "notes_on_the_results": {"notes": ["Electronic permittivity ε∞, with the ions held: 4.39. Well below the gap and above the vibrations, the mean gives a refractive index of 2.096.", "Born charges in e, as means over directions: Tl +1.88, Cl −1.88.", "The static permittivity is too unsure to count as a result. A vibration at Γ is imaginary, at 43i cm⁻¹, so in RPBE the crystal would distort, unless zero-point motion or heat holds it. The ions' response holds only at a minimum. Moving the atoms along the vibration at 43i cm⁻¹ would lower the space group to P4mm, R3m or Amm2, or further, depending on how its components are combined. From the electrons and the real vibrations alone, the static permittivity would be 4.39.", "Optical vibrations at Γ, without the longitudinal shift, in cm⁻¹: 43i* (×3). Those marked * are infrared-active. With the field that a long polar wave brings, the highest frequency in any direction is 134 cm⁻¹."], "on_the_method": {"caveats": ["The static permittivity is too unsure to count as a result. A vibration at Γ is imaginary, at 43i cm⁻¹, so in RPBE the crystal would distort, unless zero-point motion or heat holds it."]}}, "run_times": {"this_calculation": ["Our DFT code, RPBE DFPT Γ-point phonons, permittivity and Born charges with their ground state (2 atoms, 256 k-points, 256-point k-mesh for the field's response in a reduced basis): 14 s on 4 vCPUs (Intel Xeon)."]}}